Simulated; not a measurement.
{"title": "First ligand exchange, on α-cristobalite SiO₂(101) with 4.9 single silanols per nm²: SiH₃(NEt₂) binds at O–H and loses NEt₂ as HNEt₂", "sort": "first ligand exchange", "process": "Steps of this sort occur in a precursor's half-cycle of atomic layer deposition. These molecules and this surface are one of many combinations that were calculated for comparison, and need not be a working process.", "equation": "O–H* + SiH₃(NEt₂) → O–SiH₃* + HNEt₂", "notation": "A star marks what is bound to the surface. NEt₂ is diethylamido.", "surface": "α-cristobalite SiO₂(101) with 4.9 single silanols per nm²", "molecules": ["SiH₃(NEt₂), (diethylamino)silane", "HNEt₂, diethylamine"], "series": [{"series": "on several surfaces: SiH₃(NEt₂) binds at X–H and loses NEt₂ as HNEt₂", "what_changes": "the surface", "here": "α-cristobalite SiO₂(101) with 4.9 single silanols per nm²"}, {"series": "on α-cristobalite SiO₂(101) with 4.9 single silanols per nm²: SiH₃L binds at O–H and loses L as HL", "what_changes": "the ligand L", "here": "NEt₂"}, {"series": "on α-cristobalite SiO₂(101) with 4.9 single silanols per nm²: a precursor of Si binds at O–H and loses NEt₂ as HNEt₂", "what_changes": "the rest of the precursor", "here": "SiH₃(NEt₂)"}, {"series": "on α-cristobalite SiO₂(101) with 4.9 single silanols per nm²: SiH₃(NEt₂) binds at O–H and loses L as HL", "what_changes": "which ligand L reacts", "here": "NEt₂"}], "method": {"slab": "The slab was cut from the bulk crystal, with two sheets of tetrahedra. Its lowest layers are held at the bulk's places, and their cut bonds are capped with H. Its top was annealed with the learned potential PET-MAD-S 1.6, and r²SCAN+rVV10 then chose among several forms. The cell has r²SCAN+rVV10's own lattice constants. For this record DFT relaxed all but the 40 held atoms of the slab's 112 (Si₃₂H₁₆O₆₄), in a periodic cell of 12.86 by 12.86 Å at 99° (1.63 nm²) that is 25 Å high. Any DFT that went into making the slab beforehand, as for its lattice constants, was done in our DFT code, another plane-wave PAW code.", "dft": "Plane-wave PAW DFT in VASP 6.6.1, with a cutoff of 500 eV, the Γ point alone, Gaussian smearing of 0.01 eV and a dipole correction. Each gas is one molecule in a box, at the same cutoff. The PAW datasets are VASP's C_GW_new, H_GW, N_GW_new, O_GW_new and Si, whose projectors are applied in real space on slabs. Structures were converged on r²SCAN+rVV10's own forces, to 0.03 eV/Å unless a doubt says otherwise, by our optimiser, in which a learned potential only chooses the next point. Each energy is then a single point from a fresh start, with its total moment held at a whole number. Where a closed shell on a slab had orbitals that polarise easily, or a narrow gap, a start with opposed moments was tried too, and a triplet if that won, if the gap was narrow or, in r²SCAN+rVV10, if one atom had filled and empty levels close together. A molecule with a small gap was tried at other total moments. Other methods began from r²SCAN+rVV10's moments, and on a slab kept an open shell's total. The lowest state is given, and that search can miss a lower one. The values in HSE06-D3(BJ), rev-vdW-DF2 and RPBE are such single points on r²SCAN+rVV10's structures, and not those methods' own minima or saddles. RPBE has no dispersion term, so can put a state that dispersion binds, as it does a large adsorbed molecule, far too high. Short launches in RPBE start each run, seed its spins, and print the charges of r²SCAN+rVV10's orbitals, which they then hold still. Their energies and forces, of which VASP can warn, aren't used.", "search": "Paths were searched with the potential PET-MAD (PET-MAD-S 1.6, learned from r²SCAN without spin), with D3(BJ) added. From 4 choices of reacting atoms it relaxed 224 poses with the bonds half made, tried to climb from 32 of them to saddles, and drove the bonds from 20 other starts, and found 47 paths, repeats included. The choices were of these sorts: at an OH bonded to one Si, with that group's own hydrogen; at an OH bonded to one Si, whose proton is passed on by an OH bonded to one Si. A second learned potential made 171 further searches for saddles and relaxed 200 poses of the adsorbed gas. 8 of the lowest paths were then tried in DFT. The record gives one that runs downhill from the gas if there is one, and otherwise the lowest, preferring those without side reactions. Each saddle has a negative curvature in DFT, and was followed down on both sides. A lower path, or another reaction altogether, may exist. Any barrier between the gas and the path's start wasn't searched for in DFT.", "clusters": "A value “on a cluster” is the slab's in HSE06-D3(BJ), plus the named method's less HSE06-D3(BJ)'s on C4H17NOSi2, which is cut from each structure around the reacting atoms, with H on its 3 cut bonds. A gas is its own cluster. Those runs are PySCF's, all-electron and scalar-relativistic (X2C), with density fitting and no counterpoise correction. The functionals are in x2c-TZVPPall with added diffuse functions, and the VV10 and rVV10 terms are evaluated on densities that were converged without them. CCSD(T) is on restricted Hartree–Fock orbitals in x2c-TZVPPall, with a frozen core, and without the empty natural orbitals that MP2 and HSE06 hardly fill. MP2 adds those orbitals and the step to x2c-QZVPPall with diffuse functions, without extrapolating. Whatever the cluster leaves out, such as most of a molecule's binding by dispersion, stays the hybrid's. As a test of the cut, the change from r²SCAN+rVV10 to HSE06-D3(BJ) in the barrier differs by 0.00 eV between cluster and slab, or 0% of that value. In six other cases, ωB97M-V's values on a cluster lay a mean 0.07 eV (6%) from its values on the whole slab in our DFT code, mostly binding more, and 0.19 eV (25%) for one adsorption.", "zero_point_terms": "They are harmonic, from the vibrations of 14 atoms at and around the reacting bonds, with all the others held. Each is for r²SCAN+rVV10's own states, and needn't suit a method whose value is between others. None is given for a value whose free molecule isn't wholly among those atoms. DFT's are from central differences of 0.03 Å, which soften the turning of an X–H, so that a free H₂'s or HF's reads up to about 200i cm⁻¹. "}, "known_errors": ["This sort of step missed our check against measurements. Against 4 measured apparent activation energies, of silanes with silica's OH and of water with Al–CH₃, with zero-point terms added, r²SCAN+rVV10 was off by 0.27 eV on average (31% of their mean size), and too low in 2. On the same structures the error was 0.26 eV (30%) in HSE06-D3(BJ), 0.28 eV (33%) in rev-vdW-DF2, 0.48 eV (56%) in RPBE. Of 5 differences over 0.3 eV between those cases, r²SCAN+rVV10 had the right sign in 3, and was off by 0.45 eV (55%) on average. One reference was measured in supercritical CO₂, and one is our slope through two measured rates. No barrier of a metal precursor, or on a nitride, was checked. As a rough test of energies, one molecule's ligand exchanges in r²SCAN+rVV10 released this share of a whole cycle's measured heat, which includes the film's condensation: 72% for Al₂O₃. These checks, and any counts of repeated searches, are from calculations in our DFT code, another code. On our DFT code's structures for 81 cases, VASP's barriers and energies differed from that code's by a mean 0.016 eV in r²SCAN+rVV10 (1.4% of their mean size), by 0.009 eV or less in HSE06-D3(BJ) and RPBE (under 1%), and by 0.031 eV in rev-vdW-DF2 (3%). In the 38 quickest of 64 cases that were repeated whole, r²SCAN+rVV10's values differed by a median 0.013 eV (1%). But three of those searches ended with another path or site, and had values up to fourfold, or 1.5 eV, apart.", "In 97 random steps of this kind, searched with one potential, a second search with twice the tries found a path more than 0.1 eV lower, or one with no barrier, in 16, where barriers averaged 0.9 eV. Three slower ones hadn't ended, and neither search can find a mechanism that wasn't among its routes.", "In our DFT code, a finer k-mesh moved barriers and reaction energies by under 0.01 eV on average (under 1%), and by 0.17 eV at most.", "Energies are electronic ones, extrapolated to no smearing, with no zero-point, thermal or entropy terms and no spin–orbit coupling. They hold for this slab and coverage, and the slab's size wasn't varied for this case."], "reacting_bonds": {"site_and_mechanism": "at an OH bonded to one Si, with that group's own hydrogen", "bonds_to_form": ["H109–N119", "Si113–O105"], "bonds_to_break": ["O105–H109"], "bonds_free_to_break_or_stay": ["Si113–N119"]}, "outcome": "One saddle was found on the path. The path's largest rise is from the path's end to the products apart.", "values": [{"quantity": "barrier", "definition": "The energy of the saddle less that of the path's start.", "eV": {"r²SCAN+rVV10": 0.27, "CCSD(T) on a cluster": 0.29, "HSE06-D3(BJ)": 0.31, "rev-vdW-DF2": 0.24, "RPBE": 0.45, "ωB97M-V on a cluster": 0.26}, "agreement": "The slab's 3 methods with dispersion span 0.07 eV, or 26% of r²SCAN+rVV10's value.", "zero_point_term_to_add_eV": {"r²SCAN+rVV10": 0.07}}, {"quantity": "saddle's energy from the gas", "definition": "The energy of the saddle less that of the reactants apart. It's negative where the saddle lies below the gas's level.", "eV": {"r²SCAN+rVV10": -0.56, "CCSD(T) on a cluster": -0.52, "HSE06-D3(BJ)": -0.53, "rev-vdW-DF2": -0.57, "RPBE": 0.46, "ωB97M-V on a cluster": -0.55}, "agreement": "The slab's 3 methods with dispersion agree on the sign, and span 0.04 eV, or 7% of r²SCAN+rVV10's value. RPBE, without dispersion, has the opposite sign to r²SCAN+rVV10."}, {"quantity": "reverse barrier", "definition": "The energy of the saddle less that of the path's end.", "eV": {"r²SCAN+rVV10": 0.82, "CCSD(T) on a cluster": 0.9, "HSE06-D3(BJ)": 0.88, "rev-vdW-DF2": 0.71, "RPBE": 0.81, "ωB97M-V on a cluster": 0.88}, "agreement": "The slab's 3 methods with dispersion span 0.17 eV, or 21% of r²SCAN+rVV10's value.", "zero_point_term_to_add_eV": {"r²SCAN+rVV10": -0.04}}, {"quantity": "largest rise", "definition": "Each method's own largest rise from one state to a later one, between the reactants and the products, among the states that it calculated. In r²SCAN+rVV10 it's from the path's end to the products apart.", "eV": {"r²SCAN+rVV10": 0.74, "CCSD(T) on a cluster": 0.69, "HSE06-D3(BJ)": 0.72, "rev-vdW-DF2": 0.7, "RPBE": 0.46, "ωB97M-V on a cluster": 0.72}, "agreement": "The slab's 3 methods with dispersion span 0.04 eV, or 5% of r²SCAN+rVV10's value."}, {"quantity": "adsorption energy", "definition": "The energy of the path's start less that of the reactants apart. It's negative where the gas binds, before it reacts. Only places near the reacting sites were searched.", "eV": {"r²SCAN+rVV10": -0.83, "CCSD(T) on a cluster": -0.81, "HSE06-D3(BJ)": -0.84, "rev-vdW-DF2": -0.81, "RPBE": 0.01, "ωB97M-V on a cluster": -0.81}, "agreement": "The slab's 3 methods with dispersion agree on the sign, and span 0.03 eV, or 4% of r²SCAN+rVV10's value."}, {"quantity": "reaction energy", "definition": "The energy of the products apart less that of the reactants apart. It's negative where the step releases energy. The surface after was relaxed from this path's end, and may not be in its lowest form.", "eV": {"r²SCAN+rVV10": -0.65, "CCSD(T) on a cluster": -0.73, "HSE06-D3(BJ)": -0.69, "rev-vdW-DF2": -0.57, "RPBE": -0.65, "ωB97M-V on a cluster": -0.71}, "agreement": "The slab's 3 methods with dispersion agree on the sign, and span 0.12 eV, or 18% of r²SCAN+rVV10's value. RPBE, without dispersion, has the same sign as r²SCAN+rVV10."}, {"quantity": "reaction energy to the lowest product found", "definition": "The same equation's energy, to the lowest product of a separate search over sites and conformers, which a learned potential proposed and DFT relaxed. No path to that product was calculated. This case's series take this value. Its route or site, before it relaxed: at an OH bonded to one Si, with that group's own hydrogen. In it O98 is bonded to Si74 and Si113; Si113 is bonded to H114, H115, H116 and O98.", "eV": {"r²SCAN+rVV10": -0.72, "HSE06-D3(BJ)": -0.76, "rev-vdW-DF2": -0.66, "RPBE": -0.64}, "agreement": "The slab's 3 methods with dispersion agree on the sign, and span 0.10 eV, or 14% of r²SCAN+rVV10's value. RPBE, without dispersion, has the same sign as r²SCAN+rVV10."}, {"quantity": "reaction energy before anything leaves", "definition": "The energy of the path's end less that of the reactants apart.", "eV": {"r²SCAN+rVV10": -1.39, "CCSD(T) on a cluster": -1.42, "HSE06-D3(BJ)": -1.41, "rev-vdW-DF2": -1.28, "RPBE": -0.34, "ωB97M-V on a cluster": -1.43}, "agreement": "The slab's 3 methods with dispersion agree on the sign, and span 0.13 eV, or 9% of r²SCAN+rVV10's value. RPBE, without dispersion, has the same sign as r²SCAN+rVV10."}, {"quantity": "desorption energy of what leaves", "definition": "The energy of the products apart less that of the path's end. It includes the surface's relaxation afterwards, and no barrier to it was searched for.", "eV": {"r²SCAN+rVV10": 0.74, "CCSD(T) on a cluster": 0.69, "HSE06-D3(BJ)": 0.72, "rev-vdW-DF2": 0.7, "RPBE": -0.31, "ωB97M-V on a cluster": 0.72}, "agreement": "The slab's 3 methods with dispersion agree on the sign, and span 0.04 eV, or 5% of r²SCAN+rVV10's value. RPBE, without dispersion, has the opposite sign to r²SCAN+rVV10."}], "rate_constants": {"about": "log₁₀ of rates in s⁻¹ over one saddle at one site, by harmonic transition-state theory. Each takes its method's energies, and r²SCAN+rVV10's quantum vibrations of the atoms that the zero-point terms cover, with those under 50 cm⁻¹ raised to that. The spread is that of the methods with dispersion. It isn't the whole error, since tunnelling, other paths, anharmonic motion and the other atoms' entropy are left out. None is given where a barrier is too low for the theory, or from a molecule that the method binds by under 3kT. They haven't been checked against measurements, and aren't rates of growth or etching.", "tables": [{"of": "From the path's start over the saddle. The molecule can desorb instead, so this doesn't rank gases by how readily they react. Another stretch of the step rises by more than this barrier, so the whole step can be slower.", "rates": [{"celsius": 100, "log10_per_second": {"r²SCAN+rVV10": 7.3, "CCSD(T) on a cluster": 7.1, "HSE06-D3(BJ)": 6.8, "rev-vdW-DF2": 7.8, "RPBE": null, "ωB97M-V on a cluster": 7.5}, "spread_in_decades": 1.0}, {"celsius": 200, "log10_per_second": {"r²SCAN+rVV10": 8.3, "CCSD(T) on a cluster": 8.1, "HSE06-D3(BJ)": 7.8, "rev-vdW-DF2": 8.6, "RPBE": null, "ωB97M-V on a cluster": 8.4}, "spread_in_decades": 0.8}, {"celsius": 300, "log10_per_second": {"r²SCAN+rVV10": 8.9, "CCSD(T) on a cluster": 8.8, "HSE06-D3(BJ)": 8.5, "rev-vdW-DF2": 9.2, "RPBE": null, "ωB97M-V on a cluster": 9.0}, "spread_in_decades": 0.7}, {"celsius": 400, "log10_per_second": {"r²SCAN+rVV10": 9.4, "CCSD(T) on a cluster": 9.2, "HSE06-D3(BJ)": 9.0, "rev-vdW-DF2": 9.6, "RPBE": null, "ωB97M-V on a cluster": 9.4}, "spread_in_decades": 0.6}]}, {"of": "Backwards from the path's end over the saddle. The molecule can desorb instead, so this doesn't rank gases by how readily they react.", "rates": [{"celsius": 100, "log10_per_second": {"r²SCAN+rVV10": 2.3, "CCSD(T) on a cluster": 1.2, "HSE06-D3(BJ)": 1.5, "rev-vdW-DF2": 3.8, "RPBE": null, "ωB97M-V on a cluster": 1.5}, "spread_in_decades": 2.6}, {"celsius": 200, "log10_per_second": {"r²SCAN+rVV10": 4.6, "CCSD(T) on a cluster": 3.7, "HSE06-D3(BJ)": 4.0, "rev-vdW-DF2": 5.8, "RPBE": null, "ωB97M-V on a cluster": 4.0}, "spread_in_decades": 2.1}, {"celsius": 300, "log10_per_second": {"r²SCAN+rVV10": 6.1, "CCSD(T) on a cluster": 5.4, "HSE06-D3(BJ)": 5.6, "rev-vdW-DF2": 7.1, "RPBE": null, "ωB97M-V on a cluster": 5.6}, "spread_in_decades": 1.7}, {"celsius": 400, "log10_per_second": {"r²SCAN+rVV10": 7.1, "CCSD(T) on a cluster": 6.5, "HSE06-D3(BJ)": 6.7, "rev-vdW-DF2": 8.0, "RPBE": null, "ωB97M-V on a cluster": 6.7}, "spread_in_decades": 1.5}]}]}, "notes": ["HSE06-D3(BJ)'s exact exchange is on VASP's coarser grid (PRECFOCK = Fast). "], "states": {"about": "All of these are r²SCAN+rVV10's, unless a key names another method. An atom's number is its place in the cell, and a bonded neighbour is any atom within about 1.3 times the sum of the covalent radii, which at a saddle can be a mere contact. Energies count from the surface before the step, with any arriving gas far away. An imaginary wavenumber is from DFT's curvature along a direction that the optimiser's model gave, so its size is roughly a lower limit. Stiff vibrations are the harmonic ones above 1300 cm⁻¹, of the atoms around the reacting bonds alone. A slab's gap and edges are those of the whole thin slab at its k-points, surface states and underside included, so they aren't the material's own. Where a molecule has no bound empty level, its LUMO is a state of its box. The dipole is the whole cell's, and is positive where its positive end is on top. Bader's charges are from VASP's smooth valence density, in basins that critic2 found, and in tests lay up to 0.23 e from those of our DFT code (about 6% of Si's, and 10% of H's). ", "in_order": [{"state": "the surface before the step", "is": "a minimum", "lengths_Å": {"O105–H109": 0.96}, "stiff_vibrations_per_cm": [3772], "bonded_neighbours_Å": {"O105": "H109 0.96, Si81 1.63", "H109": "O105 0.96"}, "bader_charges_e": {"O105": -1.47, "H109": 0.68}, "gap_eV": {"r²SCAN+rVV10": 6.71, "HSE06-D3(BJ)": 7.75}, "band_edges_from_the_vacuum_eV": {"r²SCAN+rVV10": {"highest_filled": -8.31, "lowest_empty": -1.59}, "HSE06-D3(BJ)": {"highest_filled": -9.19, "lowest_empty": -1.44}}, "dipole_e_Å": -0.1}, {"state": "the arriving gas", "is": "a molecule of SiC₄H₁₃N", "lengths_Å": {"Si113–N119": 1.72}, "bonded_neighbours_Å": {"Si113": "H116 1.48, H115 1.48, H114 1.50, N119 1.72", "N119": "C120 1.46, C118 1.46, Si113 1.72"}, "bader_charges_e": {"Si113": 2.73, "N119": -1.54}, "homo_lumo_gap_eV": {"r²SCAN+rVV10": 5.07, "HSE06-D3(BJ)": 5.46}}, {"state": "the path's start", "is": "a minimum", "energy_eV": -0.83, "lengths_Å": {"H109–N119": 1.63, "Si113–O105": 3.4, "O105–H109": 1.03, "Si113–N119": 1.76}, "bonded_neighbours_Å": {"O105": "H109 1.03, Si81 1.62", "H109": "O105 1.03", "Si113": "H115 1.48, H116 1.48, H114 1.49, N119 1.76", "N119": "C120 1.48, C118 1.49, Si113 1.76"}, "bader_charges_e": {"O105": -1.51, "H109": 0.65, "Si113": 2.71, "N119": -1.49, "sum over the atoms from the gas": 0.1}, "gap_eV": {"r²SCAN+rVV10": 5.15, "HSE06-D3(BJ)": 6.0}, "dipole_e_Å": 0.24}, {"state": "the saddle", "is": "a saddle", "energy_eV": -0.56, "lengths_Å": {"H109–N119": 1.04, "Si113–O105": 2.62, "O105–H109": 1.78, "Si113–N119": 1.84}, "angles_deg": {"O105–H109–N119": 135, "Si113–N119–H109": 98, "H109–O105–Si113": 58, "N119–Si113–O105": 69}, "bonded_neighbours_Å": {"O105": "Si81 1.58", "H109": "N119 1.04", "Si113": "H116 1.47, H115 1.47, H114 1.49, N119 1.84", "N119": "H109 1.04, C120 1.50, C118 1.50, Si113 1.84"}, "bader_charges_e": {"O105": -1.56, "H109": 0.55, "Si113": 2.7, "N119": -1.43}, "gap_eV": {"r²SCAN+rVV10": 5.76, "HSE06-D3(BJ)": 6.65}, "dipole_e_Å": 0.67}, {"state": "the path's end", "is": "a minimum", "energy_eV": -1.39, "lengths_Å": {"H109–N119": 1.02, "Si113–O105": 1.68, "O105–H109": 2.5, "Si113–N119": 2.15}, "bonded_neighbours_Å": {"O105": "Si81 1.61, Si113 1.68", "H109": "N119 1.02", "Si113": "H115 1.48, H114 1.49, H116 1.54, O105 1.68, N119 2.15", "N119": "H109 1.02, C120 1.48, C118 1.48, Si113 2.15"}, "bader_charges_e": {"O105": -1.64, "H109": 0.45, "Si113": 2.81, "N119": -1.25}, "gap_eV": {"r²SCAN+rVV10": 5.27, "HSE06-D3(BJ)": 6.07}, "dipole_e_Å": 0.2}, {"state": "the surface after the step", "is": "a minimum", "lengths_Å": {"Si113–O105": 1.64}, "stiff_vibrations_per_cm": [2211, 2229, 2247], "bonded_neighbours_Å": {"O105": "Si81 1.62, Si113 1.64", "Si113": "H115 1.48, H116 1.48, H114 1.48, O105 1.64"}, "bader_charges_e": {"O105": -1.64, "Si113": 2.77}, "gap_eV": {"r²SCAN+rVV10": 6.52, "HSE06-D3(BJ)": 7.59}, "band_edges_from_the_vacuum_eV": {"r²SCAN+rVV10": {"highest_filled": -7.97, "lowest_empty": -1.45}, "HSE06-D3(BJ)": {"highest_filled": -8.89, "lowest_empty": -1.3}}, "dipole_e_Å": 0.08}, {"state": "the leaving gas", "is": "a molecule of C₄H₁₁N", "lengths_Å": {"H109–N119": 1.02}, "bonded_neighbours_Å": {"H109": "N119 1.02", "N119": "H109 1.02, C120 1.46, C118 1.46"}, "bader_charges_e": {"H109": 0.4, "N119": -1.17}, "homo_lumo_gap_eV": {"r²SCAN+rVV10": 5.12, "HSE06-D3(BJ)": 5.57}}]}, "structures": {"about": "Positions in Å of the reacting groups and the atoms that hold them, with the vacuum along +z. The slab is periodic in its plane, so two bonded atoms may be printed a cell apart. The minima and saddles are r²SCAN+rVV10's.", "the path's start": "Si81 5.03 12.22 12.74; O105 4.82 11.44 14.14; H109 5.24 11.89 14.97; Si113 4.56 12.28 17.43; H114 4.72 13.03 18.69; H115 4.59 10.82 17.69; H116 3.26 12.63 16.81; C117 8.12 11.86 15.47; C118 7.11 11.87 16.61; N119 5.86 12.61 16.29; C120 6.12 14.04 16.00; C121 4.88 14.82 15.63; H122 8.92 11.16 15.70; H123 8.58 12.84 15.30; H124 7.65 11.53 14.54; H125 6.83 10.84 16.84; H126 7.58 12.29 17.51; H127 6.83 14.08 15.17; H128 6.62 14.50 16.87; H129 4.18 14.93 16.47; H130 5.17 15.83 15.32; H131 4.34 14.37 14.80", "the saddle": "Si81 4.96 12.16 12.75; O105 4.72 11.37 14.10; H109 6.08 12.19 14.90; Si113 4.82 11.75 16.69; H114 5.10 12.11 18.11; H115 4.79 10.29 16.56; H116 3.60 12.47 16.27; C117 8.76 11.83 15.40; C118 7.52 11.47 16.18; N119 6.35 12.37 15.88; C120 6.67 13.83 16.07; C121 5.48 14.73 15.79; H122 9.48 11.01 15.50; H123 9.23 12.75 15.74; H124 8.53 11.92 14.34; H125 7.19 10.46 15.92; H126 7.69 11.50 17.27; H127 7.48 14.06 15.38; H128 7.03 13.95 17.09; H129 4.70 14.63 16.55; H130 5.82 15.77 15.78; H131 5.05 14.52 14.81", "the path's end": "Si81 5.06 12.21 12.73; O105 4.88 11.43 14.13; H109 6.64 13.02 14.94; Si113 4.45 11.77 15.71; H114 3.99 13.14 16.07; H115 4.93 10.90 16.81; H116 3.06 11.12 15.58; C117 8.81 11.83 15.56; C118 7.41 11.46 16.00; N119 6.44 12.57 15.84; C120 6.56 13.61 16.90; C121 6.29 14.99 16.33; H122 9.48 10.97 15.68; H123 9.22 12.67 16.14; H124 8.82 12.10 14.51; H125 7.05 10.62 15.39; H126 7.37 11.14 17.04; H127 7.55 13.57 17.34; H128 5.84 13.36 17.69; H129 5.31 15.04 15.85; H130 6.32 15.74 17.11; H131 7.04 15.25 15.58"}, "run_times": ["search for the step's paths with the learned potential PET-MAD and D3(BJ) (131 atoms): 3,917 s on 16 vCPUs (AMD EPYC).", "first guesses at the step's saddles with the learned potential PET-MAD and D3(BJ) (131 atoms): 444 s on 16 vCPUs (AMD EPYC).", "searches for saddles and their ends with a learned potential, and not DFT, 3 runs (131 atoms): 35 to 137 s each on one shared H100.", "relaxations with a learned potential, and not DFT, 2 runs (115 to 131 atoms): 30 to 42 s each on one shared H100.", "checks of the proposed structures with the learned potential PET-MAD and D3(BJ), 2 runs (131 atoms): 86 to 197 s each on 8 vCPUs (AMD EPYC, Intel Xeon).", "search for the lowest product with the learned potential PET-MAD and D3(BJ) (131 atoms): 522 s on 16 vCPUs (AMD EPYC).", "single points of a molecule or a capped cluster in HSE06-D3(BJ), ωB97M-V, r²SCAN+rVV10, in a triple-zeta basis, in PySCF, 7 runs (6 to 25 atoms): 24 to 209 s each on 8 vCPUs (AMD EPYC, Intel Xeon).", "CCSD(T) of a molecule or a capped cluster in a triple-zeta basis, with MP2 in a quadruple-zeta one, in PySCF, 4 runs (6 to 19 atoms): 13 to 156 s each on 8 vCPUs (AMD EPYC, Intel Xeon).", "CCSD(T) of a molecule or a capped cluster in a triple-zeta basis, with MP2 in a quadruple-zeta one, in PySCF, 3 runs (25 atoms): 403 to 540 s each on 16 vCPUs (AMD EPYC, Intel Xeon)."]}